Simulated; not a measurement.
{"conductor": "Cu (fcc)", "boundary": "Σ3 (112)[1-10] symmetric tilt boundary", "disorientation_deg": 60.0, "guest": "B", "series": ["The resistance that guests add to the Σ3 (112)[1-10] symmetric tilt boundary of Cu (fcc)", "The resistance that B adds to conductors' grain boundaries"], "method": "Landauer transmission at zero bias between two semi-infinite perfect crystals, from plane-wave PAW DFT in our DFT code, in r²SCAN, PBEsol and LAK (the meta-GGA of Lebeda, Aschebrock and Kümmel), all on one structure. The junction's potential comes from a slab of 80 atoms, with about 15 Å or more of each crystal, k-points that span 38 Å or more, a Gaussian smearing of 0.1 eV and no search for lower electronic states. Each crystal's potential comes from a bulk run of its own. The plane waves fade out smoothly around 450 eV in r²SCAN, 360 eV in PBEsol and 570 eV in LAK. The conductance per area, G, is averaged over the electrons' energies at 300 K, with the atoms at rest, and is summed over 2,106 inequivalent k-points in r²SCAN, which the program refined. With G₁ and G₂ the perfect crystals' ballistic conductances, the specific resistance is 1/G − (1/G₁ + 1/G₂)/2, a formula that takes the arriving electrons' directions to be randomised. 1 fΩ m² is 10⁻¹⁵ Ω m². Those sizes and methods are of the cell with 6.39 guests per nm². The clean boundary has the same cutoffs, in its own repeat.", "structure_found_by": "The clean boundary is flat, ordered and at 0 K. 1,000 trials on interatomic potentials, ranked by the learned potential PET-MAD, proposed its forms. r²SCAN relaxed the best in a periodic bicrystal, whose boundaries are about 21 Å apart, and this is the lowest that ended soundly, or the simplest that ties with it. It was then set between two perfect crystals at r²SCAN's lattice, which were held at the offset of that bicrystal's grains, and r²SCAN relaxed the 27 Å between them again, in a slab with about 7 Å or more of each. At 1.6 guests per nm², a learned potential proposed the guest's sites, r²SCAN relaxed 6 of them, and the lowest sound one was taken. Each denser cell starts from that site in a smaller repeat, with no new search, so it needn't be the lowest form at its coverage, and whether it would form wasn't calculated. Every cell was relaxed as a bicrystal with guests at one of its two boundaries, whose grains could part and slide, and then between perfect crystals as the clean one was. The guests are an ordered array, and not a random one. The dilute guest had no moment over 0.1 μB, so no cell has spin.", "tests": "On 15 ordered grain boundaries in 11 conductors, 25 Å of each crystal in the slab changed the resistance by at most 0.5%. Relaxing a region about 10 Å thicker around each of those boundaries changed its resistance by at most 2%. As a second code, SIESTA with TBtrans repeated 200 of our smaller ordered boundaries in PBEsol, on the same structures and by the same formula. Of those, 95 had a guest, and 183 were drawn at random. It gave no result on 2 more. Our DFT code's whole resistance differed from SIESTA's by a median 1.3%, and by at most 20%. In seven null tests, in which the guest was the host's own atom in a shaken supercell, the resistance came within 1.5% of the clean boundary's, and our margin for a real change is twice that. Without the refined run, what the guests add in the main method moved by a median 0.2% of the clean boundary's resistance, and by at most 3%, in 51 cells of 19 cases. A null test at copper's coherent twin was then 3.6% off, so without that run the margin is 7% at a boundary that reflects under a tenth.", "lab_check": "We found no usable measurement of what a known amount of an impurity adds to a boundary's resistance. On elemental metals' clean boundaries this method missed its lab check, as in earlier studies, since real polycrystals resisted up to several times as much.", "the_dilute_site": {"about": "In r²SCAN, PBEsol and RPBE, on r²SCAN's structures, scaled to each method's lattice, at a fixed length and at 0 K. A negative energy favours the boundary over the guest's lowest site in the bulk. In 20 tests, twice the area moved such an energy by about 0.04 eV on average (3 to 6% of the mean size), and by 0.2 eV at most. The lab check above isn't of these energies.", "sort": "an added atom", "distance_from_the_boundary's_plane_A": 1.14, "segregation_energy_eV": {"r²SCAN": -1.09, "PBEsol": -1.11, "RPBE": -0.88}}, "by_coverage": [{"guests_per_nm2": 1.6, "guests'_spacing_along_their_rows_and_between_those_A": [8.0, 7.8], "doubts": ["Some of these results are doubtful; see the notes after them."], "results": {"r²SCAN": {"specific_resistance_fOhm_m2": 0.222, "conductance_per_fOhm_m2": 0.9014, "perfect_crystal's_ballistic_conductance_per_fOhm_m2": 1.13, "percent_of_channels_reflected": 20.0, "program's_estimate_of_the_k_sum's_error_in_the_conductance_percent": 0.5}, "PBEsol": {"specific_resistance_fOhm_m2": 0.217, "conductance_per_fOhm_m2": 0.9062, "perfect_crystal's_ballistic_conductance_per_fOhm_m2": 1.13, "percent_of_channels_reflected": 19.6, "program's_estimate_of_the_k_sum's_error_in_the_conductance_percent": 0.5}, "LAK": {"specific_resistance_fOhm_m2": 0.233, "conductance_per_fOhm_m2": 0.8905, "perfect_crystal's_ballistic_conductance_per_fOhm_m2": 1.12, "percent_of_channels_reflected": 20.8, "program's_estimate_of_the_k_sum's_error_in_the_conductance_percent": 0.5}}, "clean_boundary's_specific_resistance_fOhm_m2": {"r²SCAN": 0.105, "PBEsol": 0.104, "LAK": 0.109}, "added_resistance_fOhm_m2": {"r²SCAN": 0.117, "PBEsol": 0.113, "LAK": 0.124}, "added_as_percent_of_the_clean": {"r²SCAN": 111, "PBEsol": 108, "LAK": 114}, "agreement": "All 3 methods with a value have it raise the resistance, by 108% to 114%.", "in_r²SCAN": {"guest's_neighbours_within_1.25_times_its_shortest_bonds_A": {"Cu": [2.03, 2.03, 2.05, 2.05, 2.08, 2.08, 2.11]}, "widening_over_the_clean_boundary_A": 0.16, "grains'_slide_from_the_start_A": 0.08, "largest_change_in_a_distance_under_3.5_A_from_the_start_A": 0.09, "guest's_Bader_charge_e": -0.32}, "notes_on_the_results": {"doubts": ["In r²SCAN and PBEsol and LAK this cell or the clean one lacks the second, refined self-consistent run, so their difference is less sure."]}}, {"guests_per_nm2": 3.19, "guests'_spacing_along_their_rows_and_between_those_A": [5.1, 6.2], "doubts": ["Some of these results are doubtful; see the notes after them."], "results": {"r²SCAN": {"specific_resistance_fOhm_m2": 0.256, "conductance_per_fOhm_m2": 0.8745, "perfect_crystal's_ballistic_conductance_per_fOhm_m2": 1.13, "percent_of_channels_reflected": 22.4, "program's_estimate_of_the_k_sum's_error_in_the_conductance_percent": 0.4}, "PBEsol": {"specific_resistance_fOhm_m2": 0.25, "conductance_per_fOhm_m2": 0.88, "perfect_crystal's_ballistic_conductance_per_fOhm_m2": 1.13, "percent_of_channels_reflected": 22.0, "program's_estimate_of_the_k_sum's_error_in_the_conductance_percent": 0.5}, "LAK": {"specific_resistance_fOhm_m2": 0.271, "conductance_per_fOhm_m2": 0.862, "perfect_crystal's_ballistic_conductance_per_fOhm_m2": 1.13, "percent_of_channels_reflected": 23.4, "program's_estimate_of_the_k_sum's_error_in_the_conductance_percent": 0.4}}, "clean_boundary's_specific_resistance_fOhm_m2": {"r²SCAN": 0.105, "PBEsol": 0.104, "LAK": 0.109}, "added_resistance_fOhm_m2": {"r²SCAN": 0.151, "PBEsol": 0.146, "LAK": 0.162}, "added_as_percent_of_the_clean": {"r²SCAN": 144, "PBEsol": 140, "LAK": 149}, "agreement": "All 3 methods with a value have it raise the resistance, by 140% to 149%.", "in_r²SCAN": {"guest's_neighbours_within_1.25_times_its_shortest_bonds_A": {"Cu": [2.03, 2.03, 2.06, 2.08, 2.08, 2.1, 2.1]}, "widening_over_the_clean_boundary_A": 0.25, "grains'_slide_from_the_start_A": 0.04, "largest_change_in_a_distance_under_3.5_A_from_the_start_A": 0.69, "guest's_Bader_charge_e": -0.33}, "notes_on_the_results": {"doubts": ["From its start at the searched site the grains slid by 0.0 Å, and neighbours' distances changed by up to 0.7 Å. So the boundary has changed its form, and the added resistance includes that.", "In r²SCAN and PBEsol and LAK this cell or the clean one lacks the second, refined self-consistent run, so their difference is less sure."]}}, {"guests_per_nm2": 6.39, "guests'_spacing_along_their_rows_and_between_those_A": [2.5, 6.2], "doubts": ["Some of these results are doubtful; see the notes after them."], "results": {"r²SCAN": {"specific_resistance_fOhm_m2": 0.316, "conductance_per_fOhm_m2": 0.8312, "perfect_crystal's_ballistic_conductance_per_fOhm_m2": 1.13, "percent_of_channels_reflected": 26.3, "program's_estimate_of_the_k_sum's_error_in_the_conductance_percent": 0.4}, "PBEsol": {"specific_resistance_fOhm_m2": 0.309, "conductance_per_fOhm_m2": 0.8372, "perfect_crystal's_ballistic_conductance_per_fOhm_m2": 1.13, "percent_of_channels_reflected": 25.8, "program's_estimate_of_the_k_sum's_error_in_the_conductance_percent": 0.3}, "LAK": {"specific_resistance_fOhm_m2": 0.336, "conductance_per_fOhm_m2": 0.8162, "perfect_crystal's_ballistic_conductance_per_fOhm_m2": 1.13, "percent_of_channels_reflected": 27.5, "program's_estimate_of_the_k_sum's_error_in_the_conductance_percent": 0.4}}, "clean_boundary's_specific_resistance_fOhm_m2": {"r²SCAN": 0.105, "PBEsol": 0.104, "LAK": 0.109}, "added_resistance_fOhm_m2": {"r²SCAN": 0.211, "PBEsol": 0.205, "LAK": 0.227}, "added_as_percent_of_the_clean": {"r²SCAN": 201, "PBEsol": 197, "LAK": 208}, "agreement": "All 3 methods with a value have it raise the resistance, by 197% to 208%.", "in_r²SCAN": {"guest's_neighbours_within_1.25_times_its_shortest_bonds_A": {"Cu": [2.07, 2.07, 2.08, 2.14, 2.14, 2.16, 2.16, 2.53], "B": [2.53, 2.53]}, "widening_over_the_clean_boundary_A": 0.35, "grains'_slide_from_the_start_A": 0.03, "largest_change_in_a_distance_under_3.5_A_from_the_start_A": 0.66, "guest's_Bader_charge_e": -0.27}, "notes_on_the_results": {"doubts": ["From its start at the searched site the grains slid by 0.0 Å, and neighbours' distances changed by up to 0.7 Å. So the boundary has changed its form, and the added resistance includes that.", "In r²SCAN and PBEsol and LAK this cell or the clean one lacks the second, refined self-consistent run, so their difference is less sure."]}}], "the_boundary": {"about": "In r²SCAN, for the clean boundary in the periodic bicrystal. A bond joins atoms within 3.05 Å. An atom is disturbed if its neighbours lie, as a root mean square, over a tenth of the shortest bond from their places in either grain.", "lattice_constants_A": [3.576, 3.576, 3.576], "energy_J_m2": 0.663, "excess_volume_A3_per_A2": 0.1, "repeat's_area_A2": 15.7, "the_boundary's_plane_is": "no mirror or glide plane", "disturbed_atoms_per_nm2": 57.5, "net_bonds_missing_per_nm2": 6.4, "shortest_distances_A": {"bicrystal": {"Cu–Cu": 2.41}, "bulk": {"Cu–Cu": 2.53}}}, "structure_at_6.39_guests_per_nm2": {"guest's_place_among_the_atoms_between_counted_from_0": 17, "repeat_in_the_plane_A": [[2.5284, 0.0, 0.0], [0.0, 6.1932, 0.0]], "lower_crystal": {"fills_the_heights_below_A": 7.454, "vectors_A": [[-2.5284, 0.0, 0.0], [0.0, -6.1932, 0.0], [1.2642, -2.0644, 0.7299]], "atoms_A": [["Cu", -0.002, 2.607, 10.739]]}, "atoms_between_A": [["Cu", -0.002, 4.675, 7.816], ["Cu", 1.262, 2.613, 8.547], ["Cu", -0.002, 0.552, 9.275], ["Cu", 1.262, 4.682, 10.002], ["Cu", -0.002, 2.619, 10.732], ["Cu", 1.262, 0.558, 11.465], ["Cu", -0.002, 4.69, 12.184], ["Cu", 1.262, 2.627, 12.919], ["Cu", -0.002, 0.568, 13.657], ["Cu", 1.262, 4.7, 14.363], ["Cu", -0.002, 2.637, 15.103], ["Cu", 1.262, 0.579, 15.855], ["Cu", -0.002, 4.711, 16.536], ["Cu", 1.262, 2.641, 17.292], ["Cu", -0.002, 0.616, 18.07], ["Cu", 1.262, 4.712, 18.696], ["Cu", -0.002, 2.682, 19.519], ["B", -0.002, 5.096, 20.289], ["Cu", 1.262, 0.653, 20.311], ["Cu", 1.262, 3.778, 21.395], ["Cu", -0.002, 5.813, 22.244], ["Cu", 1.262, 1.698, 22.77], ["Cu", -0.002, 3.719, 23.609], ["Cu", 1.262, 5.803, 24.374], ["Cu", -0.002, 1.668, 25.012], ["Cu", 1.263, 3.725, 25.791], ["Cu", -0.002, 5.789, 26.534], ["Cu", 1.263, 1.658, 27.22], ["Cu", -0.002, 3.72, 27.978], ["Cu", 1.263, 5.785, 28.709], ["Cu", -0.002, 1.654, 29.419], ["Cu", 1.263, 3.716, 30.162], ["Cu", -0.002, 5.78, 30.89], ["Cu", 1.263, 1.649, 31.612], ["Cu", -0.002, 3.711, 32.345], ["Cu", 1.263, 5.775, 33.075], ["Cu", -0.002, 1.646, 33.8], ["Cu", 1.263, 3.708, 34.532]], "upper_crystal": {"fills_the_heights_above_A": 34.894, "vectors_A": [[2.5284, 0.0, 0.0], [0.0, 6.1932, 0.0], [-1.2642, 2.0644, 0.7299]], "atoms_A": [["Cu", -0.002, 3.706, 32.34]]}}, "run_times": ["r²SCAN relaxation between two leads, in our DFT code (57 atoms): 13 s on one H200.", "r²SCAN relaxation of a bicrystal and its third vector, in our DFT code, 4 runs (116 to 233 atoms): 184 to 1,129 s each on 32 vCPUs (AMD EPYC, Intel Xeon).", "r²SCAN relaxation between two leads, in our DFT code, 3 runs (58 to 229 atoms): 217 to 980 s each on 32 vCPUs (AMD EPYC, Intel Xeon).", "r²SCAN transmission in our DFT code (317 atoms): 317 s on one H100.", "PBEsol transmission in our DFT code, 2 runs (79 to 317 atoms): 60 to 338 s each on one H100.", "LAK transmission in our DFT code (317 atoms): 1,057 s on one H100.", "r²SCAN transmission in our DFT code, 3 runs (79 to 159 atoms): 612 to 2,109 s each on 32 vCPUs (AMD EPYC, AMD EPYC 9755, Intel Xeon).", "LAK transmission in our DFT code, 3 runs (79 to 159 atoms): 373 to 3,529 s each on 32 vCPUs (AMD EPYC, Intel Xeon).", "PBEsol transmission in our DFT code, 2 runs (80 to 159 atoms): 971 to 1,213 s each on 32 vCPUs (AMD EPYC, Intel Xeon).", "r²SCAN relaxation of a bicrystal and its third vector, in our DFT code, 2 runs (58 to 59 atoms): 71 to 347 s each on 16 vCPUs (AMD EPYC, Intel Xeon)."]}